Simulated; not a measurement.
{"formula": "SrAuIn", "space_group": "Pnma", "property": "pair of antisites", "of": {"defect": "Au and In on each other's sites", "charge": 0}, "method": {"name": "r²SCAN supercell, relaxed in a fixed cell", "program": "dft", "known_error": "It wasn't checked against measurement; in our tests larger cells changed it by up to 0.52 eV, and may change it by more where the two atoms aren't neighbours or leave their sites."}, "notes": ["Two nearby atoms of unlike elements, from among Au, In and Sr, were exchanged in a supercell of 48 atoms that repeats every 11.5 Å, and all atoms were relaxed in the fixed cell.", "The values leave out spin–orbit coupling."], "structure": {"cell": {"a": 7.728, "b": 4.798, "c": 8.504}, "sites": [["Sr", "4c", 0.0256, 0.25, 0.1831], ["Au", "4c", 0.2834, 0.25, 0.884], ["In", "4c", 0.1548, 0.25, 0.5663]], "relaxed_in": "r²SCAN", "starting_structure": "a calculated one from the Materials Project"}, "values": {"energy_to_exchange_two_nearby_atoms_eV": 0.57}, "ground_state": {"method": "r²SCAN", "program": "dft", "energy_above_hull_meV_per_atom": 0, "magnetic_order": "none"}, "notes_on_the_results": {"notes": ["The cheapest pair that stays exchanged is Au–In (2.90 Å), whose exchange takes 0.57 eV.", "The mean distance to the atoms that were nearest to each site goes from 2.89 to 2.94 Å with In on Au's site (3 In and 1 Au, which end at 2.82 to 3.06 Å) and from 2.89 to 2.98 Å with Au on In's site (1 In and 3 Au, which end at 2.82 to 3.27 Å).", "A learned potential (PET-OMat) gave DFT its first guesses, and found no other low minimum by pushing the atoms around this pair, leaving aside any in which it goes back. Also relaxed: Au–In (2.88 Å), 0.04 eV higher. Au–Sr (3.29 Å), Au–Sr (3.43 Å), Au–Sr (3.23 Å) and Au–Sr (4.13 Å) don't count, since on relaxing one of the two atoms goes back to its own site. Further pairs were relaxed only with that potential, which puts In–Sr (3.56 Å), In–Sr (3.50 Å), In–Sr (3.58 Å) and In–Sr (3.41 Å) higher, though it can misrank them."]}, "run_times": {"this_property": ["The learned potential PET-OMat, relaxations of a supercell with an antisite pair, 2 runs (48 atoms): 33 s (1 defect position) and 39 s (9 defect positions) on 16 vCPUs (Intel Xeon).", "r²SCAN relaxation in a fixed cell, 7 runs (48 atoms, 16 k-points): from 46 s (4 steps) to 3.6 min (19 steps) on 16 vCPUs (AMD EPYC), summing to 15 min.", "r²SCAN single point, 3 runs: from 17 s (12 atoms, 500 k-points) to 4.0 min (48 atoms, 5×5×5 k-mesh) on 16 vCPUs (AMD EPYC), summing to 6.8 min.", "r²SCAN single point (12 atoms, 64 k-points): 14 s on 4 vCPUs (AMD EPYC).", "Together these used 6.2 vCPU-hours.", "Its runs, timed or not, include those on the perfect crystal."]}}